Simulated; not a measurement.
{"formula": "KLi4NbO5", "space_group": "P-1", "property": "point defect", "of": {"defect": "Ba on K's site"}, "method": {"name": "r²SCAN supercell at one k-point, searched from several starting structures in PBEsol, relaxed in VASP, given its energies by single points in our DFT code, corrected for its size, and set against HSE06's band edges", "program": "VASP 6.6.1 for the supercells' structures, with our DFT code for their energies, our DFT code for the band edges and the permittivity, our DFT code for the search for higher spins, and pydefect 0.10.1 for the correction", "known_error": "Twenty donors' levels were 0.15 eV from measured ones on average, but the seven deeper than 0.1 eV were 0.4 off and the worst 1.4; formation energies were 0.5 eV off for Schottky and Frenkel pairs, nearly all in halides, and a like calculation of neutral oxygen vacancies was 0.8 eV off. All those tests but the oxygen vacancies' had VASP's energies for the supercells, and not our DFT code's. For those energies the cells weren't relaxed again in our DFT code, which would usually change the energies only slightly. A capture's relaxation and emission peak are more sensitive to that."}, "notes": ["Charges from +1 to −1 were calculated, in a supercell of 88 atoms whose images lie 10.3 Å apart. There, at one mean-value k-point, away from Γ, VASP relaxed ten defect structures with PBEsol, and then, with r²SCAN, the best at each charge that the defect held. A relaxation stops, often at its first step in the second functional, once it is predicted to gain under 4 meV more in the first or 8 meV in the second, and that gain is counted. One that runs out of steps may have up to 50 meV left. The size correction (after Kumagai and Oba) uses a static permittivity of 9.7 to 13.5 by axis.", "The remaining notes are on the crystal's structure and ground state.", "In a wide-gap oxide of Ti, V, Nb, Ta, Mo or W, the gap in r²SCAN is typically 0 to 15% below the measured edge of absorption, by our tests."], "caution": "Some of these results are doubtful; see the notes after them.", "structure": {"cell": {"a": 5.774, "b": 5.886, "c": 8.212, "alpha": 88.22, "beta": 79.08, "gamma": 60.74}, "sites": [["K", "2i", 0.1139, 0.237, 0.0829], ["Li", "2i", 0.0952, 0.6107, 0.4159], ["Li", "2i", 0.1603, -0.0018, 0.3788], ["Li", "2i", 0.3859, 0.6637, 0.1142], ["Li", "2i", 0.4079, 0.3956, 0.602], ["Nb", "2i", 0.3558, 0.9396, 0.6988], ["O", "2i", 0.0221, 0.8158, 0.2257], ["O", "2i", 0.2408, 0.7562, 0.553], ["O", "2i", 0.2799, 0.2351, 0.4659], ["O", "2i", 0.424, 0.7125, 0.869], ["O", "2i", 0.474, 0.1649, 0.7785]], "relaxed_in": "r²SCAN", "starting_structure": "a calculated one from the Materials Project"}, "values": {"host_band_gap_eV": 5.59, "stable_charges": [1, 0], "further_charges_may_be_stable": true, "transition_levels": [{"charges": "+1/0", "above_valence_band_eV": 4.86, "below_conduction_band_eV": 0.74}], "formation_energy_with_fermi_level_at_valence_band_top_eV": {"+1": -3.47, "0": 1.39}, "formation_energy_with_fermi_level_in_mid_gap_eV": -0.67, "growth_for_these_energies": {"favours_the_defect": "most", "chemical_potentials_from_elements_at_0_K_eV": {"Ba": -1.08, "K": 0.0}, "in_equilibrium_with": ["elemental K", "solid KLi₆NbO₆ from OQMD", "solid LiNbO₂ from the Materials Project", "solid LiBa₄Nb₃O₁₂ from the Materials Project"]}, "unpaired_electrons": {"+1": 0, "0": 1}, "capture_of_a_carrier": {"charge_before": 0, "captures": "hole", "zero_phonon_line_eV": 4.86, "relaxation_energy_eV": null, "mean_phonon_energy_meV": null, "huang_rhys_factor": null, "classical_barrier_to_nonradiative_capture_eV": null, "emission_peak_if_radiative_eV": null, "emission_width_at_300_K_eV": null}}, "ground_state": {"method": "r²SCAN", "program": "our DFT code", "energy_above_hull_meV_per_atom": 0, "magnetic_order": "none"}, "notes_on_the_results": {"notes": ["Aligned by the mean electrostatic potential, HSE06's valence-band top lies 0.75 eV below r²SCAN's, and its conduction-band bottom 0.38 eV above r²SCAN's, whose gap is 4.46 eV with the supercell's settings. Unless it is said below, a deep level stays put while those edges move, so its depth changes by that edge's shift.", "The formation energies and levels are from single points in our DFT code with r²SCAN, at the same k-point, on the structures that VASP relaxed: the perfect cell's and the defect's at charges of +1, 0 and −1. The elements' energies are our DFT code's too, as the chemical potentials are. The structures, the spins, the orbitals that decide which states count and the relaxation that follows a capture are VASP's. So are r²SCAN's own gap and band edges above, and the energy by which the perfect crystal traps a carrier, which therefore compares only roughly with the energies here.", "At a charge of +1, it has 9 O at 2.77 to 3.29 Å, 6 Li at 2.84 to 3.50 Å, 1 K at 3.24 Å and 3 Nb at 3.40 to 3.56 Å, where K had 6 Li at 2.76 to 3.52 Å, 9 O at 2.81 to 3.39 Å, 1 K at 3.10 Å and 3 Nb at 3.35 to 3.54 Å. At a charge of 0, with one unpaired electron and 81% of the atoms' spin on two Nb, it has 8 O at 2.68 to 3.38 Å, 6 Li at 2.87 to 3.60 Å, 3 Nb at 3.25 to 3.63 Å and 1 K at 3.26 Å, where K had 6 Li at 2.76 to 3.52 Å, 8 O at 2.81 to 3.28 Å, 1 K at 3.10 Å and 3 Nb at 3.35 to 3.54 Å. At a charge of −1, with two unpaired electrons and 77% of the atoms' spin on two Nb, it has 8 O at 2.67 to 3.37 Å, 6 Li at 2.87 to 3.54 Å, 1 K at 3.23 Å and 3 Nb at 3.28 to 3.67 Å, where K had 6 Li at 2.76 to 3.52 Å, 8 O at 2.81 to 3.28 Å, 1 K at 3.10 Å and 3 Nb at 3.35 to 3.54 Å.", "Where a closed shell's last filled and first empty orbitals lay close in energy and were at least partly localised, our DFT code relaxed it in r²SCAN both without spin and as a triplet. For the charge of −1, where they lay 0.08 eV apart, the triplet was then relaxed in VASP too, and there it lies 1.05 eV lower than the closed shell once the spread carriers have moved with the band edges (0.28 eV lower before), and so takes its place. No state with opposed spins and no net moment was sought.", "At a charge of 0 the defect can capture a hole from the valence-band top, which frees 4.86 eV. The energy that the atoms then give to phonons is too sensitive to the small forces that were left on the initial structure, so it isn't given, and nor is what follows from it. Any error in HSE06's gap passes into these energies. The hole is taken from its band's edge, though by this method it first traps itself in this crystal, by 0.76 eV, which would lower the zero-phonon line by as much.", "At a charge of −1 the extra electrons spread widely from each of the search's usual starting structures that settled in PBEsol, whose conduction band lies too low. So four distorted starting structures were relaxed again at a k-point where that band lies 0.07 eV higher. None gave a settled structure with those electrons localised in the gap. The triplet at that charge comes from a separate test. A DX centre isn't ruled out.", "At a charge of −1, but for the move of the conduction-band bottom to HSE06's, electrons are bound hardly more deeply than in the perfect crystal, if at all, and may lie on the host. So that charge isn't counted. Whether a charge more negative than 0 is stable isn't known, since that turns on an energy that this method can't give.", "These numbers aren't settled, and are only for information. With the Fermi level at the valence-band top, the formation energy came out at 6.55 eV at a charge of −1. Counted from the valence-band top, the runs put the level (0/−1) at 5.16 eV.", "O₂ is taken as no richer than at 1000 K and 1 bar, and all else is at 0 K. With the Fermi level less than 3.47 eV above the valence-band top its energy is below zero, so it would form until it had pushed the Fermi level back.", "Each charge's spin was chosen at a k-point that splits degenerate levels, and in PBEsol unless another came close there or a triplet was run as above, so a higher one may be the true one. Only the nearest neighbours are listed, so longer bonds may be left out. In such a compound of Nb, HSE06's gap may be too wide as well as too narrow, and the levels' depths err with it. The edges' error also passes into the formation energies of charged states, and of those with a shallow or localised carrier."]}, "run_times": {"this_property": ["Our DFT code, r²SCAN single point (22 atoms, 48 k-points): 10 s on 4 vCPUs (AMD EPYC).", "Our DFT code, HSE06 single point with band energies (22 atoms, 24 k-points, bands at 5 k-points): 2.1 min on 16 vCPUs (AMD EPYC).", "Our DFT code, r²SCAN single point with band energies (22 atoms, 75 k-points, bands at 4 k-points): 7 s on 16 vCPUs (AMD EPYC).", "Our DFT code, r²SCAN DFPT Γ-point phonons, permittivity and Born charges with their ground state (22 atoms, 48 k-points, further k-points of its own for the field's response): 42 s on 16 vCPUs (AMD EPYC).", "pydefect, finite-size charge corrections, 14 runs: 2 to 3 s each on 4 vCPUs, summing to 37 s.", "Our DFT code, r²SCAN relaxation of a supercell's atoms, to compare its spins, 2 runs (88 atoms, 1 k-point): 5.0 min (5 steps) and 8.3 min (spin-polarised, 7 steps) on 4 vCPUs (Intel Xeon).", "Our DFT code, r²SCAN single point, 4 runs (88 atoms, 1 k-point): from 33 s (charged cell) to 56 s on 4 vCPUs (Intel Xeon), summing to 2.9 min.", "Its runs, timed or not, include those on the perfect crystal, and any on an element, but not those behind its hull of competing phases."]}}